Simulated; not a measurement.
{"film": "amorphous Ga–Zn oxide (Ga:Zn = 1:1)", "defect": "one added H", "method": "Plane-wave PAW DFT in VASP 6.6.1, with the potentials In_d, Ga_d_GW, Zn, O and H, at 450 eV, in a periodic amorphous cell of about 72 metal atoms, made self-consistent at the one k-point (¼, ¼, ¼). Each run begins with a rough one in PBEsol, which in a charged cell gives a BRMIX warning, as it starts from neutral atoms. Every run is a single point at a structure that r²SCAN relaxed in our DFT code, in a cell that a learned potential had quenched. A defect's structure is a minimum from a search about one site. It needn't be the lowest there, nor its charge the stable one. The cell has one defect for about 100 O, and a uniform background cancels any charge. Its O are matched to the perfect film's by the least movement, which also names any vacant site, and a distance from the defect is from the nearest of that site and its H. r²SCAN and LAK are meta-GGAs, and HSE06 is a screened hybrid. A shift is a core electron's binding energy, as XPS sees it, less its element's mean in the perfect cell. An initial-state shift has no hole, and is that of the depth of r²SCAN's 1s level, for the metals too. A shift with the hole comes from the cost in total energy of taking an electron from one atom's O 1s, In 3d, Ga 2p or Zn 2p shell and out of the cell, while the valence electrons relax, without spin, and the atoms and the other core electrons are held. That cost less the 1s level's depth is set against its mean over eight O, or two atoms of that metal, drawn at random from the perfect cell, and the difference is added to the initial-state shift. A defect's cell is aligned with the perfect one on the levels of the half of the atoms that lie furthest from the defect. The atoms described are any hydroxyl's O, the nearest metal to any H on metal and, where electrons are trapped, the nearby metal or pair of metals whose spheres gain most s electrons in r²SCAN. Beside an H, those must also match the metals that hold the electrons in our DFT code. If that leaves no O or no metal, the most changed one is added, which is that within 4 Å whose 1s level the defect moves most, up or down. In, Ga and Zn count as bonded to O within 2.65, 2.35 and 2.5 Å, and to H within 2.45, 2.2 and 2.25, and H to O within 1.3.", "film's_making": "The film is modelled by 8 cubic, periodic and stoichiometric cells of 162 atoms, with no surface and no hydrogen of their own. A learned potential cooled each from a melt, at 10 K/ps from 1,900 to 700 K, at no pressure. r²SCAN relaxed the cells to zero pressure, though a cube keeps a shear stress of about 1 GPa, and aged them: it put a vacancy (neutral, and +2) or a proton at each O, or a hydride beside each metal atom, relaxed, undid that and relaxed again, and kept any form that was over 0.04 eV lower with no O–O or metal–metal bond. A wider search can still find lower ones. A sputtered or ALD film isn't made so, and its structure may differ.", "known_errors": "An initial-state shift can have the wrong sign beside a defect: in our first 450 or so defects, r²SCAN's hole added 0.4 to 1.0 eV at a hydroxyl, and took 0.3 to 1.0 eV from a metal with trapped electrons, 0.2 ± 0.1 from a hydride's metal and 0.1 ± 0.2 from an O beside a vacancy. Beside a charged defect that was alone, with no free carriers, the shifts would be roughly 0.2 eV higher for each positive charge and lower for each negative one, which can be 100% of them, and that isn't added. The few drawn atoms leave the zero of the shifts with a hole unsure by about 0.04 eV, or 8% of a shift of 0.5 eV. In five defects' cells, a cutoff of 600 eV or four k-points moved r²SCAN's shifts by at most 0.01 eV, or 2% of their mean size. Between gases, such shifts were within about 5% of those of PySCF with all electrons, though each metal had only two or three gases. No larger cell was tried, and no second code has repeated a film.", "lab_check": "Against hydroxyls' measured O 1s shifts in eight crystalline hydroxides and oxyhydroxides, r²SCAN's were 14% (0.16 eV) off on average, mostly too small, which passes our bar of 25%. LAK's and HSE06's were 12% off. In amorphous InGaZnO₄, ZnGa₂O₄ and ZnAl₂O₄, seven separations of O 1s from a metal's line, less the same in that metal's own oxide, were 92% (0.23 eV) off in r²SCAN, which misses that bar, though the sources themselves scatter by 0.1 to 0.3 eV. The shifts of metal–metal bonds in GaSe and InSe had the right sign and were 33% too small, but are too few for a test. No shift at a vacancy or a hydride was checked.", "series": "XPS shifts: added H atoms in amorphous Ga–Zn oxide (Ga:Zn = 1:1)", "cell": {"name": "cell 5, site 85", "atoms_with_no_defect": "Ga36 Zn36 O90", "side_Å": 12.7, "film's_density_g/cm³": 5.17}, "charge": "+1", "hydrogen_is": "a hydroxyl", "atoms_within_4_Å_of_the_defect_or_described_below,_by_their_numbers_in_this_cell,_xyz_in_Å": "H 162: 0.00 0.00 0.00; O 146: -0.50 0.66 -0.59; O 85: 0.95 -1.13 0.65; Ga 34: -2.28 0.14 -0.23; Zn 54: 0.62 2.32 -0.46; Zn 64: 0.27 -0.37 -2.44; O 128: -1.99 -0.99 1.13; Ga 28: 2.56 -0.23 0.68; O 131: 2.22 1.53 0.28; O 72: -0.46 -2.01 -1.76; Ga 9: 1.05 -2.46 -0.69; O 87: 1.97 -1.30 -1.91; Zn 58: 0.74 -1.60 2.59; O 94: 0.77 1.35 -3.01; Ga 7: -1.72 -2.82 1.04; O 78: -3.19 -0.70 -1.54; Zn 45: -1.81 -0.85 3.10; O 109: -3.32 1.61 0.19; O 123: -0.62 3.68 0.20; O 104: 2.74 -0.53 2.51; O 118: -0.26 -3.76 0.39; O 125: -0.11 -0.23 3.83; O 122: -1.62 2.31 2.62; Ga 16: -2.24 -2.35 -2.16", "atoms": [{"line": "O 1s of atom 146", "is": "a hydroxyl's O", "neighbours_(and_how_many_O_each_metal_has)": "Ga at 1.89 Å (4 O), Zn at 2.01 Å (4 O), Zn at 2.25 Å (4 O); H at 1.011 Å", "from_the_defect_Å": 1.01, "in_the_perfect_film": "Ga at 1.81 Å (4 O), Zn at 1.90 Å (4 O), Zn at 1.98 Å (4 O)", "moved_from_there_Å": 0.62, "initial-state_shift_in_r²SCAN_eV": 1.03, "of_which_the_change_from_the_perfect_film_eV": 1.4, "shift_with_the_hole_eV": {"r²SCAN": 1.5, "LAK": 1.61, "HSE06": 1.54}}, {"line": "Zn 2p of atom 64", "is": "the most changed metal within 4 Å", "neighbours": "O at 1.88, 1.93, 2.01 and 2.25 Å; nearest metal Ga at 2.84 Å", "from_the_defect_Å": 2.48, "in_the_perfect_film": "O at 1.95, 1.98, 1.99 and 2.01 Å; nearest metal Ga at 2.85 Å", "moved_from_there_Å": 0.16, "initial-state_shift_in_r²SCAN_eV": 0.67, "of_which_the_change_from_the_perfect_film_eV": 0.65, "shift_with_the_hole_eV": {"r²SCAN": 0.7, "LAK": 0.71, "HSE06": 0.72}}], "other_atoms_within_4_Å": {"columns": "the atom (and its neighbours), its distance from the defect in Å, its initial-state shift in r²SCAN, and the change in that from the perfect film, in eV", "rows": ["O 85 (Ga2Zn) 1.61 0.28 0.58", "Ga 34 (4 O) 2.30 0.10 0.49", "Zn 54 (4 O) 2.44 0.71 0.39", "O 128 (Ga2Zn) 2.50 -0.08 0.15", "Ga 28 (4 O) 2.66 0.68 0.26", "O 131 (GaZn3, was GaZn2) 2.71 0.43 0.16", "O 72 (Ga2Zn) 2.71 0.02 0.26", "Ga 9 (5 O) 2.76 0.02 0.22", "O 87 (Ga2Zn) 3.04 -0.08 0.07", "Zn 58 (5 O) 3.14 0.30 0.15", "O 94 (GaZn2, was Ga2Zn2) 3.39 0.33 0.17", "Ga 7 (4 O) 3.46 0.55 0.12", "O 78 (Ga2Zn) 3.61 -0.12 0.20", "Zn 45 (4 O) 3.69 0.25 0.10", "O 109 (GaZn3) 3.70 0.87 0.35", "O 123 (GaZn3) 3.74 0.30 0.11", "O 104 (Ga2Zn2) 3.75 0.47 0.13", "O 118 (Ga3Zn) 3.79 0.46 0.13", "O 125 (GaZn3) 3.84 0.53 0.07", "O 122 (GaZn2) 3.86 0.04 0.06", "Ga 16 (5 O) 3.90 0.07 0.06"]}, "initial-state_shifts_in_r²SCAN_of_the_cell's_89_O_other_than_a_hydroxyl's": {"mean_change_from_the_perfect_film_of_the_13_within_4_Å_eV": 0.19, "greatest_eV": {"here": 1.28, "at_the_same_sites_in_the_perfect_film": 1.25}, "number_over_+0.8_eV": {"here": 3, "at_the_same_sites_in_the_perfect_film": 1}}, "rough_addition_to_the_shifts_beside_the_defect_if_it_were_alone,_with_no_background_or_free_carriers,_as_a_point_charge_in_the_film's_calculated_static_permittivity_eV": 0.24, "mean_seconds_for_one_hole_on_16_vCPUs,_with_the_last_two_starting_from_r²SCAN's_orbitals": {"the start in PBEsol": 224, "r²SCAN": 242, "LAK": 306, "HSE06": 3036}, "run_times": ["r²SCAN ground state, with core levels and field gradients, in VASP, 2 runs (162 to 163 atoms): 321 to 818 s each on 16 vCPUs (AMD EPYC).", "single points with a core hole in r²SCAN, then LAK, then HSE06, in VASP, 2 runs (163 atoms): 3,612 to 4,011 s each on 16 vCPUs (AMD EPYC).", "LAK ground state, with core levels and field gradients, in VASP (163 atoms): 547 s on 16 vCPUs (AMD EPYC).", "HSE06 ground state, with core levels and field gradients, in VASP (163 atoms): 2,966 s on 16 vCPUs (Intel Xeon)."]}